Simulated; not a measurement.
{"formula": "LuBiO3", "space_group": "C2/c", "property": "point defect", "of": {"defect": "interstitial H"}, "method": {"name": "HSE06 supercell at one k-point, with the atoms held where r²SCAN left them after a search in PBEsol, and corrected for its size", "program": "VASP 6.6.1, with our DFT code for the band gap and the permittivities, and pydefect 0.10.1 for the correction", "known_error": "Hydrogen's levels were 0.09 eV from measured ones on average in eight semiconductors, though in wide gaps it came out deep where a shallow state is also seen."}, "notes": ["Charges from +1 to −1 were calculated, in a supercell of 60 atoms whose images lie 10.3 Å apart. There, at one mean-value k-point, away from Γ, VASP relaxed eleven defect structures with PBEsol, and then, with r²SCAN, the best at each charge that the defect held. A relaxation stops, often at its first step in the second functional, once it is predicted to gain under 4 meV more in the first or 8 meV in the second, and that gain is counted. One that runs out of steps may have up to 50 meV left. The size correction (after Kumagai and Oba) uses a static permittivity of 14 to 41 by axis.", "Only its likeliest places were calculated, so a lower one may have been missed. Only the nearest neighbours are listed, so longer bonds may be left out.", "In such a compound of Bi, HSE06's gap may be too wide as well as too narrow, and the levels' depths err with it.", "The remaining notes are on the crystal's structure and ground state.", "With spin–orbit coupling a gap in r²SCAN is usually too narrow, so it needn't be nearer the real one than the gap without."], "structure": {"cell": {"a": 10.25, "b": 6.096, "c": 10.459, "beta": 108.45}, "sites": [["Lu", "4c", 0.25, 0.25, 0], ["Lu", "4e", 0, 0.2497, 0.25], ["Bi", "8f", 0.1362, 0.1689, 0.6347], ["O", "8f", 0.0774, 0.1713, 0.0792], ["O", "8f", 0.1489, 0.0356, 0.8274], ["O", "8f", 0.1673, 0.4593, 0.368]], "relaxed_in": "r²SCAN", "starting_structure": "a calculated one from the Alexandria database"}, "values": {"host_band_gap_eV": 4.1, "stable_charges": [1, -1], "transition_levels": [{"charges": "+1/-1", "above_valence_band_eV": 3.31, "below_conduction_band_eV": 0.79}]}, "ground_state": {"method": "r²SCAN", "program": "our DFT code", "energy_above_hull_meV_per_atom": 31, "magnetic_order": "none"}, "notes_on_the_results": {"notes": ["VASP then ran HSE06 on four of the defect's structures and on the perfect cell, with the atoms held. Those are the states that were stable in r²SCAN or might become so, and the hybrid hasn't tested any other charge. The valence-band top is the perfect cell's highest level, moved by r²SCAN's step from its k-point to the true top, and the gap of 4.1 eV is HSE06's by our DFT code. These values leave out spin–orbit coupling, which narrows the ground state's gap by 0.31 eV.", "As the Fermi level rises through the gap, the defect's charge goes from +1 to −1. (+1/−1) lies 3.31 eV above the valence-band top and 0.79 eV below the conduction-band bottom. It takes more than one electron at once (negative U), and there the charge 0 lies 0.32 eV higher.", "Counting from the valence-band top, the study from r²SCAN's energies, in the same gap, has (+1/−1) at 3.09 eV.", "At a charge of +1, it has 1 O at 0.99 Å. At a charge of −1, it has 1 Bi at 1.84 Å and 1 Lu at 2.25 Å, and one O atom has moved 0.7 Å away from it.", "The remaining notes are on the crystal's structure and ground state.", "The crystal's relaxation began in space group Cc with 20 atoms in the primitive cell, and ended within 0.03 Å of the higher symmetry of space group C2/c.", "Without spin–orbit coupling, a wide gap in r²SCAN of an oxide of Bi is typically within about 10% of the measured edge of absorption."]}, "run_times": {"this_property": ["Our DFT code, r²SCAN single point (20 atoms, 32 k-points): 19 s on 4 vCPUs (Intel Xeon).", "Our DFT code, r²SCAN single point (20 atoms, 120 k-points): 14 s on 16 vCPUs (AMD EPYC).", "Our DFT code, HSE06 single point with band energies (20 atoms, 18 k-points, bands at 4 k-points): 99 s on 16 vCPUs (AMD EPYC).", "Our DFT code, r²SCAN single point with band energies (20 atoms, 64 k-points, bands at 4 k-points): 33 s on 4 vCPUs (Intel Xeon).", "Our DFT code, r²SCAN DFPT Γ-point phonons, permittivity and Born charges with their ground state (20 atoms, 32 k-points, further k-points of its own for the field's response): 71 s on 16 vCPUs (AMD EPYC).", "Our DFT code, r²SCAN DFPT Γ-point phonons with their ground state (20 atoms, 108 k-points): 2.6 min on 16 vCPUs (AMD EPYC).", "pydefect, finite-size charge corrections, 16 runs: 2 to 3 s each on 4 vCPUs, summing to 35 s.", "Its runs, timed or not, include those on the perfect crystal, and the semilocal search for the defect's structures."]}}